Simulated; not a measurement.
{"formula": "Mg4RhIrSi2", "space_group": "P-6m2", "property": "plasma frequency and Fermi velocity", "method": {"name": "r²SCAN", "program": "The DFT code and BoltzTraP2 26.3.1", "known_error": "In our tests on 28 metals, its plasma frequencies missed the measured ones by 13% in the median and were mostly too high, most of all in the magnets Fe and FeSn, at 1.7 and 2.6 times the measured."}, "notes": ["BoltzTraP2 interpolated the bands from 768 irreducible k-points. The sums over the Fermi surface are at 300 K, without spin–orbit coupling. The plasma frequency is Drude's, unscreened. All electrons are taken to have one mean free path λ, which isn't calculated. Correlations that make electrons heavier are left out."], "structure": {"cell": {"a": 4.169, "c": 8.843}, "sites": [["Mg", "2g", 0, 0, 0.3352], ["Mg", "2h", "1/3", "2/3", 0.1657], ["Rh", "1a", 0, 0, 0], ["Ir", "1d", "1/3", "2/3", 0.5], ["Si", "1e", "2/3", "1/3", 0], ["Si", "1f", "2/3", "1/3", 0.5]], "relaxed_in": "r²SCAN", "starting_structure": "a calculated one from the Open Quantum Materials Database"}, "values": {"plasma_frequency_eV": 5.17, "rms_fermi_velocity_1e5_m_per_s": 9.81, "resistivity_times_mean_free_path_1e-16_ohm_m2": 18.8, "lowest_plasma_frequency_eV": 0.9, "highest_plasma_frequency_eV": 6.3, "resistivity_times_mean_free_path_along_best_axis_1e-16_ohm_m2": 12.7, "resistivity_times_mean_free_path_along_worst_axis_1e-16_ohm_m2": 431}, "ground_state": {"method": "r²SCAN", "program": "dft", "energy_above_hull_meV_per_atom": 1, "magnetic_order": "none"}, "notes_on_the_results": {"notes": ["The plasma frequency is 6.30 eV in the ab plane and 0.90 along c, with a root mean square of 5.17. On their own k-mesh, these sums have 0.18 states per eV and atom at the Fermi level.", "The resistivity times λ is 12.7 × 10⁻¹⁶ Ω m² in the ab plane and 431 along c, with a harmonic mean of 18.8."]}, "run_times": {"this_property": ["r²SCAN single point with band energies, 2 runs (8 atoms, 500 k-points): 17 s (bands at 64 k-points) and 25 s (bands at 150 k-points) on 4 vCPUs (AMD EPYC).", "r²SCAN single point with band energies, 5 runs (8 atoms, 500 k-points): from 8 s (bands at 312 k-points) to 15 s (bands at 768 k-points) on 16 vCPUs (AMD EPYC), summing to 58 s.", "BoltzTraP2, band interpolation and Boltzmann transport, 4 runs (8 atoms, 4 bands): from 10 s (312 irreducible k-points) to 13 s (768 irreducible k-points) on 4 vCPUs (AMD EPYC), summing to 45 s.", "Together these used 21 vCPU-minutes."]}}